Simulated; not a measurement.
{"formula": "RbKFeCl4", "space_group": "P2_1", "property": "orbital make-up of the electronic states", "method": {"name": "r²SCAN+U+rVV10 (U = 2.5 eV on Fe), with Löwdin's projections of the states", "program": "our DFT code", "known_error": "In our tests on eleven compounds of Cr to Ni, VASP's U, which acts on other orbitals than our DFT code's, gave the d states 1 to 9 points more of the valence edge, in one made the lowest empty state another band's, and moved the d states' centre up by up to 0.4 eV and the anion's p down by up to 0.6 in the five where those were compared, while another choice of orbitals often changes a share by 10 to 60% of itself."}, "notes": ["Our DFT code projects the states on free atoms' orbitals, made orthogonal by Löwdin's method, and our own script averages over energy, so counts and shares are approximate.", "A shell's centre is the mean energy of the middle 80% of its filled states, over all its element's atoms, and its marks are the means around their 10% and 90% points. Its count includes its share of the bonds, so a formally empty shell has one too.", "Energies are from the valence-band top, and states are counted down to −12 eV, or −17 for Rb 4p, K 3p and Cl 3p. A shell may have gaps between its marks, so its centre is a mean and needn't be a level. Weight in a distant band can pull a mark far out, and the centre too.", "The U lowers the filled states of the shell that it acts on and raises the empty ones, so these figures depend on its size.", "The shares of the highest filled and the lowest empty state are means over any states that are degenerate with them. Those within 0.3 eV can differ, since a flatter band nearby can outweigh that state.", "The rest of the states lies in shells that aren't named, such as most elements' outer s, or in no orbital, as between the atoms. Most metals' empty p shells aren't projected on, so their neighbours' counts and shares take in part of that weight.", "These states are calculated without spin–orbit coupling, which would split Rb 4p.", "The remaining notes are on the crystal's structure and ground state.", "In our tests on five chlorides and bromides, the gap in r²SCAN with a U was up to 1.5 eV too narrow.", "r²SCAN+U+rVV10 can choose the wrong magnetic order, or give one to a crystal that really has none.", "With a U, an order of the d orbitals can distort a crystal far more than it really does."], "caution": "The crystal's structure or ground state is in some doubt; see the notes after the results.", "values": {"filled_shells": {"Rb 4p": {"electrons_per_atom": 6.0, "centre_eV": -9.88, "lower_mark_eV": -9.9, "upper_mark_eV": -9.8}, "K 3p": {"electrons_per_atom": 6.0, "centre_eV": -12.58, "lower_mark_eV": -12.6, "upper_mark_eV": -12.5}, "Fe 3d": {"electrons_per_atom": 6.2, "centre_eV": -3.65, "lower_mark_eV": -5.2, "upper_mark_eV": -0.5}, "Cl 3p": {"electrons_per_atom": 5.7, "centre_eV": -2.54, "lower_mark_eV": -4.0, "upper_mark_eV": -1.6}}, "shares_within_0.3_eV_of_the_valence_band_top_percent": {"Fe 3d": 78, "Cl 3p": 21, "the rest": 1}, "shares_within_0.3_eV_of_the_conduction_band_bottom_percent": {"Fe 3d": 89, "Cl 3p": 6, "the rest": 4}, "shares_of_the_highest_filled_state_percent": {"Fe 3d": 76, "Cl 3p": 23, "the rest": 1}, "shares_of_the_lowest_empty_state_percent": {"Fe 3d": 90, "Cl 3p": 6, "the rest": 4}}, "structure": {"cell": {"a": 7.002, "b": 7.038, "c": 8.862, "beta": 109.01}, "sites": [["Rb", "2a", 0.2266, 0, 0.4312], ["K", "2a", 0.2861, 0.9988, 0.9474], ["Fe", "2a", 0.2721, 0.5174, 0.1927], ["Cl", "2a", 0.0852, 0.5703, 0.9299], ["Cl", "2a", 0.089, 0.5161, 0.3667], ["Cl", "2a", 0.4859, 0.2574, 0.2466], ["Cl", "2a", 0.4881, 0.2609, 0.7475]], "relaxed_in": "r²SCAN+U+rVV10 (U = 2.5 eV on Fe)", "starting_structure": "a calculated one from the Alexandria database"}, "ground_state": {"method": "r²SCAN+U+rVV10", "program": "our DFT code", "energy_above_hull_meV_per_atom": 35, "magnetic_order": "antiferromagnetic", "kind_of_order_is_decided_in_this_method": false}, "notes_on_the_results": {"notes": ["The highest energy at which Rb 4p holds most of the states is −9.84 eV, and the next band begins 4.55 eV above that. The highest energy at which K 3p holds most of the states is −12.49 eV, and the next band begins 2.55 eV above that.", "The remaining notes are on the crystal's structure and ground state.", "The crystal's relaxation began in space group P2_1/m with 14 atoms in the primitive cell, and didn't keep that symmetry.", "The magnetic order is undecided, since the lowest states are too close to rank with confidence.", "The electrons with a U may settle in several states, and this is the lowest that a search found in this cell."]}, "run_times": {"this_property": ["Our DFT code, r²SCAN+U+rVV10 single point with density of states (14 atoms, 48 k-points, 504-point k-mesh for the density of states, spin-polarised): 6.4 min on 16 vCPUs (Intel Xeon)."]}}